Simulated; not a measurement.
{"film": "amorphous In–Zn oxide (In:Zn = 1:1)", "defect": "one F in place of an O", "series": "F atoms in place of O in amorphous In–Zn oxide (In:Zn = 1:1), from site to site", "method": "Plane-wave PAW DFT in our DFT code, at the one k-point (¼, ¼, ¼) and at the film's own fixed lattice. r²SCAN found the structures, with the middle of a smooth cutoff at 330 eV in the searches and then at 540 eV. HSE06, DD-PBE0 and HISS are single points at those structures, at 510 eV. DD-PBE0 has 1/ε∞ = 0.248 of exact exchange, by the film's calculated ε∞, and HISS is a double range-separated hybrid. An even number of electrons was relaxed without spin, and then tested for a lower magnetic state in r²SCAN, but not in the hybrids. \"HSE06, relaxed\" is no single point, but has each structure converged again in HSE06. At each charge DFT relaxed starting structures about the site. Where a first round of those gave a form of the wanted sort, with an even number of electrons, a learned potential proposed more. The lowest form of that sort was taken, which needn't be the lowest in the cell. Where hops were searched, it then settled, step by step, into any lower minimum that it reaches with its charge kept, either over less than 0.2 eV or, if that minimum is no hop away, by a way no higher than its lowest hop. The film wasn't annealed about it. At +1 it's the ion F⁻ at the chosen O's site, or within 2.5 Å of it. At −1, r²SCAN searched for a form that traps two further electrons on metals, of which one lies within 4.2 Å of that site or of the ion. Where there is none, or the level (+1/−1) lies over the conduction edge, it's a shallow donor as far as this search shows, and any such trap is at most metastable. Its starts had the ion at or beside its site, so that form and level are for an ion that has had no time to diffuse away. Parting into a neutral vacancy and a distant ion is often lower, and is estimated apart, where both were calculated. That adds the vacancy's formation energy to that of the added ion that is its cell's lowest in r²SCAN, with no interaction or barrier. Charge 0 wasn't searched, since all three traps of one electron that we tested gave it to the band in a larger cell. A formation energy has the Fermi level at the same method's conduction edge, counts F from ½F₂ and O from ½O₂ at rest, and has Kumagai and Oba's correction for a charge's images. A level (q/q′) is the Fermi level at which those charges' lowest forms tie. Unless they say otherwise, levels are counted from the same method's conduction edge in the perfect cell, with its atoms at rest, so a positive one is in the band. The valence edge is that cell's highest filled level, and a level under it means that the holes would rather be in the band. Two charges' forms may lie at different places, and what is calculated from both then includes the energy of that move. The edges are from a 2×2×2 mesh through Γ. Electrons that spread over more than a quarter of the atoms are the band's, and give no value. Atoms' charges and spins, lengths and harmonic wavenumbers are r²SCAN's, the last with all but the defect's own atoms held. A free energy adds the ideal gases, those atoms' modes and an O₂'s spin states, less the chosen O's three modes for each O of the film that those atoms include or replace, and no other change in the film's vibrations or edges. To see whether the glass itself had relaxed, each of r²SCAN's forms was undone and relaxed, which can miss a gain. A form one hop away wasn't, and may include one. It's the end of a hop that was recorded, and others may end lower. In, Ga and Zn count as bonded to O, F or N within 2.65, 2.35 and 2.5 Å, and to Cl within 0.35 more. Two anions are bonded within 2.1 Å, or 2.3 with Cl. A metal's count of O leaves out an added O₂. Its bond to O is broken or made if it passes that length by 0.15 Å on both sides. Coordinates are in Å from the middle of the defect's anions, or from the O that has most of a lone hole, as are a form's distances to the chosen site and to other forms. The film's change leaves out any atom that is added or taken out, with its bonds.", "film's_making": "The film is modelled by 7 cubic, periodic and stoichiometric cells of 162 atoms, with no surface and no hydrogen of their own. A learned potential cooled each from a melt, at 10 K/ps from 1,900 to 700 K, at no pressure. 5 more of this film's cells were dropped for beginning to crystallise. r²SCAN relaxed the cells to zero pressure, though a cube keeps a shear stress of about 1 GPa, and aged them: it put a vacancy (neutral, and +2) or a proton at each O, or a hydride beside each metal atom, relaxed, undid that and relaxed again, and kept any form that was over 0.04 eV lower with no O–O or metal–metal bond. A wider search can still find lower ones. A sputtered or ALD film isn't made so, and its structure may differ.", "known_errors": "At 30 sites of ten such defects in three compositions, r²SCAN's search was repeated with up to twice the starts and other random shakes. Of their 55 forms, 51 kept their energy within 0.05 eV. The other four differed by 0.3 to 0.5 eV (20 to 35% of r²SCAN's mean gap), two each way, so a search can miss a lower form. The two that fell were among the five traps beside F or Cl, so the level (+1/−1) may well be too high, there by 0.15 eV. In cells four times as large, relaxed again in r²SCAN at the lower cutoff and with no new search, 55 formation energies moved by 0.13 eV, and 39 levels by 0.12 (root mean squares; both about 9% of that gap). Those of charged added O, of two holes and of two trapped electrons moved by up to 0.5. At the same structures, 16 r²SCAN levels differed in VASP by 0.04 eV, and 47 formation energies by 0.08 (root mean squares; 3 and 6% of that gap). From each method's conduction edge, 27 two-electron levels of added O, and of N, F or Cl in an O's place, lay on average 0.60 eV higher in r²SCAN than in the RPA with G₀W₀'s edge, and 0.42 higher in HSE06 (20 and 14% of G₀W₀'s gap). DD-PBE0's and HISS's differed from the RPA's by 2 and 4% of it (root mean squares).", "lab_check": "No energy or level of this defect in an amorphous film was compared with a measurement, so those and their trends with composition are unchecked. In crystals, the enthalpies of making ZnF₂ and GaF₃ from their metals' oxides and F₂, with O₂ given off, were compared with measured ones, at 298 K and with r²SCAN's harmonic modes. HSE06's were 2.5% off (0.05 eV for each F; a root mean square), within our bar of 0.2 eV, r²SCAN's and DD-PBE0's 3%, and HISS's 6%. In crystalline In₂O₃ and ZnO, r²SCAN's search found no form that traps further electrons. That agrees with measured films of In₂O₃ and (Mg,Zn)O, in which F is a shallow donor, though most of their F gives no carrier. HSE06's gap of amorphous InGaZnO₄ is 21% under measured ones, and DD-PBE0's and HISS's are 8 to 9% over.", "cell": {"atoms": "In36 Zn36 O90", "side_Å": 12.82, "film's_density_g/cm³": 6.32}, "site": "cell 1, site 97 (In2Zn), an O that was chosen at random, apart from its cell's others", "that_O_in_the_perfect_film": {"its_metals_(and_how_many_O_each_has)": "Zn at 1.95 Å (4 O), In at 2.05 Å (5 O), In at 2.11 Å (6 O)", "Bader_charge_e": -1.28, "electron's_potential_energy_over_the_mean_at_O_eV": 0.05, "atoms_within_3.5_Å_of_it_xyz": "O 0.00 0.00 0.00; Zn -1.51 1.07 0.60; In 0.17 -1.94 0.64; In 1.38 1.59 -0.16; O -1.99 -2.04 -0.08; O -0.67 2.82 0.10; O 0.97 1.82 -2.24; O 1.58 1.73 2.01; In -0.19 0.21 -3.12; O -1.87 1.17 -2.23; O 3.12 0.29 0.16; In -2.89 -0.63 -1.51; O -3.33 0.38 0.38; O 0.36 -3.29 -1.02; Zn -0.89 2.86 -1.75"}, "cell's_gap_eV": {"r²SCAN": 1.0, "HSE06": 2.09, "DD-PBE0": 2.76, "HISS": 2.97, "HSE06, relaxed": 2.17}, "calculated_static_permittivity_in_the_correction": 14.6, "charges": [{"charge": "+1", "starting_structures": "21", "it_is": "a fluoride ion", "its_anions": [{"atom": "F", "its_metals_(and_how_many_O_each_has)": "Zn at 2.10 Å (4 O), In at 2.19 Å (4 O), In at 2.25 Å (5 O)", "Bader_charge_e": -0.8}], "from_the_chosen_site_Å": 0.41, "film's_change": {"furthest_move": "Zn by 0.91 Å", "move_over_0.5_Å": "1 Zn and 2 O", "bonds_broken": "2 In–O and 2 Zn–O", "bonds_made": "2 In–O and 3 Zn–O"}, "atoms_within_3.5_Å_xyz": "F 0.00 0.00 0.00; Zn -1.74 1.18 0.08; In -0.13 -2.17 0.22; In 1.25 1.79 -0.56; O 1.46 1.81 1.60; O -2.11 -1.85 -0.36; O -1.70 0.99 -2.11; O 2.92 0.36 -0.26; O -0.73 2.87 -0.28; Zn -0.13 1.59 2.87; O 0.98 1.82 -2.62; O -0.47 -2.42 2.26; O -1.91 2.03 2.00; Zn 3.07 -1.54 -0.13; O 1.87 -2.82 0.69", "its_own_atoms'_wavenumbers_cm⁻¹": [370, 270, 149], "formation_energy_eV": {"r²SCAN": -1.51, "HSE06": -1.45, "DD-PBE0": -1.15, "HISS": -1.22, "HSE06, relaxed": -1.39}, "of_which_the_images'_correction_in_r²SCAN_eV": 0.07, "to_add_for_a_free_energy_eV": {"against": "1 bar of F₂ and 0.2 bar of O₂", "100 °C": -0.07}}, {"charge": "−1", "starting_structures": "42, of which 30 shared their charge with a band, or had no bond to hold it", "it_is": "a fluoride ion, with two electrons trapped near it", "its_anions": [{"atom": "F", "its_metals_(and_how_many_O_each_has)": "Zn at 1.97 Å (3 O), Zn at 2.07 Å (4 O), In at 2.44 Å (4 O)", "Bader_charge_e": -0.81}], "trapped_electrons": {"of_the_highest_filled_level": "In with 3 O has 20% (and gains 0.66 e), In with 4 O has 16% (and gains 0.44 e)", "closest_of_those_metals": "In–In at 2.86 Å, against 3.82 in the perfect film"}, "from_the_chosen_site_Å": 1.91, "film's_change": {"furthest_move": "In by 0.79 Å", "move_over_0.5_Å": "1 In, 2 O and 1 Zn", "bonds_broken": "3 In–O and 3 Zn–O", "bonds_made": "1 In–O and 2 Zn–O"}, "atoms_within_3.5_Å_xyz": "F 0.00 0.00 0.00; Zn -0.98 1.04 -1.37; Zn 0.68 1.33 1.43; In 1.04 -1.91 -1.10; O 0.49 -2.59 0.82; O -2.32 -0.70 1.34; O -1.33 2.13 1.17; O 2.35 1.50 0.07; In 2.05 0.65 -1.91; In -0.65 -1.51 2.38; O 0.55 0.08 2.84; O -1.15 -2.09 -1.78; Zn -2.46 -1.64 -0.35; O -2.69 0.22 -1.29; O -0.05 2.69 -1.49", "its_own_atoms'_wavenumbers_cm⁻¹": [352, 284, 222], "trapped_electrons'_Kohn–Sham_level_from_the_conduction_edge_eV": {"r²SCAN": -0.33, "HSE06": -0.92, "DD-PBE0": -1.56, "HISS": -1.45, "HSE06, relaxed": -1.03}, "formation_energy_eV": {"r²SCAN": 0.75, "HSE06": 0.49, "DD-PBE0": 0.19, "HISS": 0.2, "HSE06, relaxed": 0.45}, "of_which_the_images'_correction_in_r²SCAN_eV": 0.06, "to_add_for_a_free_energy_eV": {"against": "1 bar of F₂ and 0.2 bar of O₂", "100 °C": -0.05}}], "between_the_charges'_forms_in_r²SCAN_Å": {"+1 and −1": 1.6}, "levels_from_the_conduction_edge_eV": {"(+1/−1)": {"r²SCAN": 1.13, "HSE06": 0.97, "DD-PBE0": 0.67, "HISS": 0.71, "HSE06, relaxed": 0.92}}, "stablest_of_these_charges_at_the_conduction_edge,_before_any_hop": {"r²SCAN": "+1", "HSE06": "+1", "DD-PBE0": "+1", "HISS": "+1", "HSE06, relaxed": "+1"}, "those_methods_agree_on_it": true, "formation_energy_of_this_site's_bare_vacancy,_before_any_settling_elsewhere,_by_charge_eV": {"+2": {"r²SCAN": 2.94, "HSE06": 3.0, "DD-PBE0": 3.62, "HISS": 4.0, "HSE06, relaxed": 3.1}, "0": {"r²SCAN": 3.44, "HSE06": 3.06, "DD-PBE0": 3.08, "HISS": 3.42, "HSE06, relaxed": 3.07}}, "energy_of_filling_it_from_½F₂,_with_electrons_at_the_conduction_edge_eV": {"from charge 0 to +1": {"r²SCAN": -4.95, "HSE06": -4.51, "DD-PBE0": -4.23, "HISS": -4.64, "HSE06, relaxed": -4.46}, "from charge +2 to +1": {"r²SCAN": -4.45, "HSE06": -4.46, "DD-PBE0": -4.77, "HISS": -5.22, "HSE06, relaxed": -4.49}}, "if_it_parts_into_that_vacancy_and_a_distant_ion": {"added_ions_compared_in_this_cell": 2, "formation_energy_of_the_lowest_at_−1_eV": {"r²SCAN": -3.07, "HSE06": -2.92, "DD-PBE0": -3.24, "HISS": -3.51, "HSE06, relaxed": -2.95}, "its_sum_with_the_neutral_vacancy's_eV": {"r²SCAN": 0.37, "HSE06": 0.14, "DD-PBE0": -0.16, "HISS": -0.09, "HSE06, relaxed": 0.12}, "that_sum_over_the_searched_form_at_−1_eV": {"r²SCAN": -0.38, "HSE06": -0.35, "DD-PBE0": -0.35, "HISS": -0.29, "HSE06, relaxed": -0.33}, "level_(+1/−1)_with_that_sum,_from_the_conduction_edge_eV": {"r²SCAN": 0.94, "HSE06": 0.8, "DD-PBE0": 0.5, "HISS": 0.56, "HSE06, relaxed": 0.76}}, "notes": ["At charge +1, this is the form into which it settled while its hops were searched, 0.09 eV under the first search's lowest in r²SCAN. ", "At charge −1, in r²SCAN, the highest filled level lies within 0.55 eV of the conduction edge, so in a larger cell the band may take its electrons.", "At charge −1 the ion lies 1.9 Å from its site, so that form may be better seen as an added ion near a neutral vacancy.", "At charge +1, the film doesn't go back once the defect is undone, but in r²SCAN stays 0.11 eV over where it began.", "In r²SCAN, HSE06, DD-PBE0, HISS and relaxed HSE06 it's a shallow donor here, unless the ion can leave its site behind, and this form at −1 is at most metastable."], "note_on_the_runs": "A run of rough relaxations has up to four, with the time of all and the steps of the longest.", "run_times": ["rough r²SCAN relaxations of a search, in our DFT code, 35 runs (162 atoms): 87 to 3,650 s each on 4 vCPUs (AMD EPYC, Intel Xeon).", "relaxations with a learned potential, and not DFT (162 atoms): 6 s on one shared H100.", "r²SCAN relaxation and single point, in our DFT code, 4 runs (162 atoms): 147 to 331 s each on 8 vCPUs (AMD EPYC, Intel Xeon).", "single points in HSE06, DD-PBE0, HISS, with the search for lower states, in our DFT code, 3 runs (162 atoms): 48 to 68 s each on one H100.", "HSE06 relaxation and single point, in our DFT code, 3 runs (162 atoms): 23 to 35 s each on one H100.", "r²SCAN force constants by finite differences, in our DFT code, 4 runs (162 atoms): 180 to 372 s each on 8 vCPUs (AMD EPYC, Intel Xeon).", "the molecule F₂ in each method, with its modes, in our DFT code (2 atoms): 193 s on 8 vCPUs (Intel Xeon).", "the molecule O₂ in each method, in our DFT code (2 atoms): 44 s on one H200.", "rough r²SCAN relaxations of a search, in our DFT code (162 atoms): 13 s on one H200.", "r²SCAN relaxation and single point, in our DFT code (162 atoms): 11 s on one H200.", "single points in HSE06, DD-PBE0, HISS, with the search for lower states, in our DFT code (162 atoms): 38 s on one H200.", "HSE06 relaxation and single point, in our DFT code (162 atoms): 19 s on one H200.", "single points in r²SCAN, HSE06, DD-PBE0, HISS, with the search for lower states, in our DFT code (162 atoms): 113 s on one H200.", "single points in HSE06, with the search for lower states, in our DFT code (162 atoms): 45 s on one H200."]}